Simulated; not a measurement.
{"formula": "Rb2CeO3", "space_group": "C2/m", "property": "spin–orbit splittings at the band edges", "method": {"name": "r²SCAN with spin–orbit coupling", "program": "dft", "known_error": "In our tests on 11 semiconductors with no atom heavier than tellurium, r²SCAN's split-off energies were typically 5% under the measured ones (in Carrier and Wei, arXiv:cond-mat/0403409), while its gaps are usually too narrow, and its spin splittings have had only one test against measurement (Sakano et al., arXiv:1205.3005)."}, "notes": ["The bands, and so the gap, were made self-consistent with spin–orbit coupling, with no atom moved.", "The crystal has an inversion, which with time reversal keeps every level twofold, so no band's spins are split.", "Coordinates of k are in the reciprocal axes of the conventional cell.", "The remaining notes are on the crystal's structure and ground state.", "The gap in r²SCAN is typically 20 to 30% too narrow, by our tests."], "caution": "The crystal's structure or ground state is in some doubt; see the notes after the results.", "structure": {"cell": {"a": 6.376, "b": 10.998, "c": 6.913, "beta": 108.3}, "sites": [["Rb", "2a", 0, 0, 0], ["Rb", "2d", 0, 0.5, 0.5], ["Rb", "4g", 0, 0.3446, 0], ["Ce", "4h", 0, 0.1671, 0.5], ["O", "4i", 0.1664, 0, 0.6838], ["O", "8j", 0.2354, 0.1993, 0.3127]], "relaxed_in": "r²SCAN", "starting_structure": "a calculated one from the Materials Project"}, "values": {"r²SCAN_gap_without_the_coupling_eV": 2.49, "r²SCAN_gap_with_the_coupling_eV": 2.41, "valence_top_at": "Γ", "conduction_bottom_at": "zone-boundary point k = (0, 0, 0.5)", "valence_spin_splitting_meV": 0, "valence_spin_splitting_coefficient_α_eV_Å": 0, "conduction_spin_splitting_meV": 0, "conduction_spin_splitting_coefficient_α_eV_Å": 0}, "ground_state": {"method": "r²SCAN", "program": "dft", "energy_above_hull_meV_per_atom": 0, "magnetic_order": "none"}, "notes_on_the_results": {"notes": ["Without the coupling, neither edge is a threefold level that lies clear of the other bands, so no split-off energy is given.", "The remaining notes are on the crystal's structure and ground state.", "Only estimates put some other structures of this formula higher, so one may still be lower. They rest partly on a stored DFT result in the DFT code's r²SCAN+rVV10, shifted by a fit to the scale of the DFT code's r²SCAN, and partly on structures that a learned potential relaxed, and DFT didn't."]}, "run_times": {"this_property": ["r²SCAN+SOC single point with band energies (12 atoms, 45 k-points, with a search for the band edges over many further k-points): 13 s on 16 vCPUs (AMD EPYC)."]}}